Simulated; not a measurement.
{"formula": "Co2In2Ga", "space_group": "Immm", "property": "Bader charges", "method": {"name": "r²SCAN, with Bader's analysis of the density", "program": "our DFT code", "known_error": "In our tests on over 100 crystals, our DFT code's and VASP's mean charges of an element differed by 0.01 e in the median, and by about 0.3 e at most, in perchlorates, where our DFT code's match a calculation with all the electrons."}, "notes": ["A Bader charge is not an oxidation state: in a salt it's usually smaller, and in an alloy it also counts how the atoms share the space.", "Our own script averages the atoms' charges, and gives any maximum of the density on a bond between two like atoms of a non-metal or metalloid to those atoms.", "Electrons between the atoms, as in an electride, count as an atom's unless the density has a maximum there.", "The remaining notes are on the crystal's structure and ground state.", "r²SCAN puts the magnetic metals Cr, Fe and Co too low in energy beside many of their compounds, so one that has been made can seem unstable, most of all where that element is among its competing phases.", "r²SCAN can give a metal moments that are too large, or that the real one lacks, and can choose the wrong order."], "structure": {"cell": {"a": 3.977, "b": 5.003, "c": 8.108}, "sites": [["Co", "4g", 0, 0.2627, 0], ["In", "4i", 0, 0, 0.3025], ["Ga", "2b", 0, 0.5, 0.5]], "relaxed_in": "r²SCAN", "starting_structure": "a calculated one from the Alexandria database"}, "values": {"mean_charges_e": {"Co": -0.41, "In": 0.39, "Ga": 0.03}, "mean_basin_volumes_Å3": {"Co": 14.2, "In": 18.6, "Ga": 14.9}}, "ground_state": {"method": "r²SCAN", "program": "our DFT code", "energy_above_hull_meV_per_atom": 69, "magnetic_order": "ferromagnetic"}, "run_times": {"this_property": ["Our DFT code, r²SCAN single point with Bader charges (5 atoms, 2,048 k-points, spin-polarised): 42 s on 16 vCPUs (AMD EPYC)."]}}